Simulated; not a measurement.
{"formula": "SnS2", "space_group": "P-3m1", "property": "the electronic permittivity and Born charges in a chosen functional, on the same structure", "method": {"name": "the electrons' response, starting from the crystal as relaxed in r²SCAN+rVV10", "program": "our DFT code", "settings": {"functional": "hse06"}, "run_in": "HSE06", "as_run": ["Our DFT code calculated the response to a field by perturbation theory in HSE06, on the structure from r²SCAN+rVV10."], "by_quantity": ["birefringence: HSE06, on the structure from r²SCAN+rVV10, of the electrons alone, at long wavelengths; in size", "electronic permittivity: HSE06, on the structure from r²SCAN+rVV10", "refractive index: HSE06, on the structure from r²SCAN+rVV10, of the electrons alone, at long wavelengths"], "in_general": "Perturbation theory in the chosen functional, with no U, gives the electrons' response to a uniform field, with local fields and exchange and correlation. The structure and magnetic order stay the ground state's, so a difference between functionals is the electrons' alone. Against about 20 crystals' measurements, the mean permittivity in PBEsol was typically 10% high, in r²SCAN 4% high and in HSE06 2% off, more at narrow gaps. Our DFT code, or in a repeat VASP, gives the permittivity and the Born charges, and our own scripts impose the crystal's symmetry and the charges' sum rule, and take square roots for the indices."}, "notes": ["Our DFT code calculated the response to a field by perturbation theory in HSE06, on the structure from r²SCAN+rVV10."], "structure": {"cell": {"a": 3.661, "c": 5.965}, "sites": [["Sn", "1a", 0, 0, 0], ["S", "2d", "1/3", "2/3", 0.2455]], "relaxed_in": "r²SCAN+rVV10", "starting_structure": "a measured one from the Crystallography Open Database"}, "values": {"electronic_permittivity_in_HSE06": 6.45, "refractive_index_in_HSE06": 2.54, "birefringence_in_HSE06": 0.491}, "notes_on_the_results": {"notes": ["Electronic permittivity ε∞, with the ions held: 7.25 in the plane of a and b and 4.85 along c, with a mean of 6.45. Well below the gap and above the vibrations, the mean gives a refractive index of 2.540, and the birefringence is 0.491, with the lower index for a field along c.", "Born charges in e, as means over directions: Sn +3.95 (principal values +1.82, +5.01 and +5.01), S −1.97 (principal values −2.51, −2.51 and −0.91)."]}, "run_times": {"this_calculation": ["Our DFT code, HSE06 single point (3 atoms, 75 k-points): 4 s on 16 vCPUs (Intel Xeon).", "Our DFT code, HSE06 DFPT permittivity and Born charges with their ground state (3 atoms, 75 k-points, 600-point k-mesh for the field's response in a reduced basis, 32-point k-mesh for the exact exchange in that response): 1.8 min on 16 vCPUs (Intel Xeon).", "Together these used 30 vCPU-minutes."]}}